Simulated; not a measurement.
{"formula": "Ga2AsP", "space_group": "R3m", "property": "point defect", "of": {"defect": "As on P's site"}, "method": {"name": "DD-RSH-CAM supercell at one k-point, with the atoms held where r²SCAN left them after a search in PBEsol, and corrected for its size", "program": "VASP 6.6.1, with our DFT code for the band gap and the permittivities, and pydefect 0.10.1 for the correction", "known_error": "This sort of defect wasn't checked systematically, but donors' levels deeper than 0.1 eV were 0.4 eV from measured ones on average, and anion vacancies' 0.2 eV."}, "notes": ["Charges from +2 to −2 were calculated, in a supercell of 48 atoms whose images lie 10.4 Å apart. There, at one mean-value k-point, away from Γ, VASP relaxed 13 defect structures with PBEsol, and then, with r²SCAN, the best at each charge that the defect held. A relaxation stops, often at its first step in the second functional, once it is predicted to gain under 4 meV more in the first or 8 meV in the second, and that gain is counted. One that runs out of steps may have up to 50 meV left. The size correction (after Kumagai and Oba) uses a static permittivity of 12.3 to 12.4 by axis.", "An electron that might trap itself beside it wasn't sought. Only the nearest neighbours are listed, so longer bonds may be left out.", "The remaining notes are on the crystal's structure and ground state.", "The gap in r²SCAN is typically 20 to 30% too narrow, by our tests."], "caution": "The crystal's structure or ground state is in some doubt; see the notes after the results.", "values": {"host_band_gap_eV": 1.92, "stable_charges": [0], "transition_levels": []}, "structure": {"cell": {"a": 3.93, "c": 19.261}, "sites": [["Ga", "3a", 0, 0, 0], ["Ga", "3a", 0, 0, 0.4952], ["As", "3a", 0, 0, 0.6224], ["P", "3a", 0, 0, 0.1226]], "relaxed_in": "r²SCAN", "starting_structure": "a calculated one from the Materials Project"}, "ground_state": {"method": "r²SCAN", "program": "our DFT code", "energy_above_hull_meV_per_atom": 10, "magnetic_order": "none"}, "notes_on_the_results": {"notes": ["VASP then ran DD-RSH-CAM on one of the defect's structures and on the perfect cell, with the atoms held. Those are the states that were stable in r²SCAN or might become so, and the hybrid hasn't tested any other charge. The valence-band top is the perfect cell's highest level, moved by r²SCAN's step from its k-point to the true top, and the gap of 1.9 eV is DD-RSH-CAM's by our DFT code. DD-RSH-CAM's share of exact exchange falls from 100% at short range to 10% at long range, which is the inverse of the crystal's electronic permittivity, and is half way between at 0.4 Å.", "The defect is neutral at every Fermi level, with no level found in the gap. No positive state was found to be stable in the gap. No negative state was found to be stable in the gap.", "Counting from the valence-band top, the study from r²SCAN's energies, in HSE06's gap of 1.9 eV, has no level in the gap.", "At a charge of 0, it has 4 Ga at 2.43 to 2.45 Å, where P had 4 Ga at 2.36 to 2.39 Å.", "The remaining notes are on the crystal's structure and ground state.", "Another structure of this formula, one from Alexandria in space group I-42d, lies 6 meV per atom below the crystal."]}, "run_times": {"this_property": ["Our DFT code, r²SCAN DFPT permittivity and Born charges with their ground state (4 atoms, 256 k-points, 864-point k-mesh for the density and further k-points of its own for the field's response): 62 s on 4 vCPUs (AMD EPYC).", "Our DFT code, RPA@r²SCAN dielectric matrix at one q-point with its ground state (4 atoms, 4 k-points, 771 empty bands, 150 eV screening cutoff): 8 s on 4 vCPUs (AMD EPYC).", "Our DFT code, DD-RSH-CAM single point (4 atoms, 196 k-points): 28 s on 16 vCPUs (Intel Xeon).", "Our DFT code, DD-RSH-CAM's screened stand-in single point with band energies (4 atoms, 196 k-points, bands at 1 k-point): 35 s on 16 vCPUs (Intel Xeon).", "Our DFT code, r²SCAN single point (4 atoms, 108 k-points): 2 s on 4 vCPUs (AMD EPYC 9R45).", "Our DFT code, HSE06 single point with band energies (4 atoms, 196 k-points, bands at 1 k-point): 16 s on 16 vCPUs (AMD EPYC).", "Our DFT code, r²SCAN single point with band energies (4 atoms, 256 k-points, bands at 4 k-points): 5 s on 4 vCPUs (Intel Xeon 6975P-C).", "Our DFT code, r²SCAN DFPT Γ-point phonons, permittivity and Born charges with their ground state (4 atoms, 256 k-points, 864-point k-mesh for the density and further k-points of its own for the field's response): 1.8 min on 4 vCPUs (AMD EPYC).", "pydefect, finite-size charge corrections, 12 runs: 2 to 3 s each on 4 vCPUs, summing to 30 s.", "Its runs, timed or not, include those on the perfect crystal, and the semilocal search for the defect's structures."]}}